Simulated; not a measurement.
{"formula": "Ba5Bi3F", "space_group": "I4/mcm", "property": "electric field gradients and quadrupole couplings", "method": {"name": "r²SCAN+rVV10", "program": "dft", "known_error": "In our tests on 74 crystals, 83 quadrupole couplings of various elements lay typically 10% from the measured ones, and within 25% four times in five, though small ones can be far off."}, "notes": ["The gradients are for atoms at rest. Vzz is the tensor's principal value of largest size. A coupling is the size of eQVzz/h, for the isotope's tabulated quadrupole moment Q (Stone, IAEA, INDC(NDS)-0833, 2021, and for Bi arXiv:2503.19488). A site's number counts its element's sites in the structure's order. The gradients are calculated with harder PAW data than usual, which can change the gradients at elements other than Bi by about a tenth.", "Spin–orbit coupling is left out, which can move the gradients at and beside Bi. In our tests it moved some heavy elements' by next to nothing, and Bi's in Bi₂Se₃ by over half.", "The remaining notes are on the crystal's structure and ground state.", "The ground state's two gaps alone don't show whether spin–orbit coupling has inverted the bands.", "Without spin–orbit coupling, the gap in r²SCAN+rVV10 of a compound of Pb, Bi or Po can be far wider than the real one, as it is in PbTe and Bi₂Te₃.", "With spin–orbit coupling a gap in r²SCAN+rVV10 is usually too narrow, unless the bands are inverted, so it needn't be nearer the real one than the gap without."], "caution": "Some of these results are doubtful; see the notes after them.", "structure": {"cell": {"a": 9.54, "c": 15.502}, "sites": [["Ba", "4c", 0, 0, 0], ["Ba", "16l", 0.152, 0.652, 0.1434], ["Bi", "4a", 0, 0, 0.25], ["Bi", "8h", 0.3482, 0.8482, 0], ["F", "4b", 0, 0.5, 0.25]], "relaxed_in": "r²SCAN+rVV10", "starting_structure": "a calculated one from the Alexandria database"}, "values": {"sites": {"Ba1": {"Vzz_1e21_V_per_m2": 6.49, "asymmetry": 0.0, "isotope": "137Ba", "quadrupole_coupling_size_MHz": 37.0, "highest_NQR_line_MHz": 18.5}, "Ba2": {"Vzz_1e21_V_per_m2": -10.1, "asymmetry": 0.38, "isotope": "137Ba", "quadrupole_coupling_size_MHz": 57.6, "highest_NQR_line_MHz": 29.5}, "Bi1": {"Vzz_1e21_V_per_m2": -12.1, "asymmetry": 0.0, "Vzz_axis": "along c (towards a neighbouring Ba)", "isotope": "209Bi", "quadrupole_coupling_size_MHz": 123, "highest_NQR_line_MHz": 20.5}, "Bi2": {"Vzz_1e21_V_per_m2": -8.86, "asymmetry": 0.89, "Vzz_axis": "at right angles to c", "isotope": "209Bi", "quadrupole_coupling_size_MHz": 90.4, "highest_NQR_line_MHz": 14.1}, "F": {"Vzz_1e21_V_per_m2": 0.082, "asymmetry": 0.0}}}, "ground_state": {"method": "r²SCAN+rVV10", "program": "dft", "energy_above_hull_meV_per_atom": 0, "magnetic_order": "none"}, "notes_on_the_results": {"notes": ["By Löwdin's projections, Bi1's p orbital along the axis of Vzz holds 1.35 electrons, and the two across it 1.33 each on average; Bi2's p orbital along the axis of Vzz holds 1.29 electrons, and the two across it 1.31 each on average. These counts move charge from anions to cations, so they compare only between sites with like neighbours, and to about 0.03 electron. In our tests an imbalance of under 0.2 electron followed the gradient poorly.", "Where the asymmetry is near 1, Vzz's sign and axis say little."]}, "run_times": {"this_property": ["r²SCAN+rVV10 single point with electric field gradients (18 atoms, 75 k-points, 800 eV cutoff): 64 s on 16 vCPUs (AMD EPYC).", "r²SCAN+rVV10 single point (18 atoms, 75 k-points): 21 s on 16 vCPUs (AMD EPYC).", "Together these used 23 vCPU-minutes."]}}